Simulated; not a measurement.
{"formula": "Ti5Mn4Co", "space_group": "P4/mmm", "property": "relaxed structure and formation energy", "method": {"name": "r²SCAN", "program": "dft", "known_error": "On magnetic metals in our tests, it missed measured formation enthalpies by 0.08 eV per atom and volumes by 2% on average. Its competing phases and elements may have used any of our builds. Put on one zero, their energies agreed within 0.13 meV per atom in nine of ten, but about one magnetic run in fifty ended in another state."}, "notes": ["A learned potential took the relaxation's first steps, and DFT finished it. No distortion of lower symmetry was looked for, except any that an order of spins or orbitals brings, so the crystal may be unstable against one.", "The hull is built from a list of measured and predicted phases of these elements, in the same method. Most of those were relaxed by a learned potential and then loosely by DFT, which in a few left the potential's cell as it was.", "In our tests the cohesive energies of 22 transition metals missed by 0.4 eV per atom on average, and a compound carries its elements' errors in proportion.", "The states at the Fermi level are averaged over about 0.1 eV.", "A label such as Ti1 counts that element's sites, in the structure's order.", "The formation energy is relative to ω-Ti (lower in r²SCAN than its usual form), antiferromagnetic δ-Mn (lower in r²SCAN than its usual form) and ferromagnetic fcc Co (lower in r²SCAN than its usual form).", "Our list of phases has no other structure of this formula, so none was compared.", "r²SCAN puts the magnetic metals Cr, Fe and Co too low in energy beside many of their compounds, so one that has been made can seem unstable, most of all where that element is among its competing phases. In our tests, the formation energies of CoSb, Co₂P, Zr₂Co, HfCo₂, FeGe, FeSi and Cr₃Si lay about 0.1 to 0.2 eV per atom above measured ones, but those of Pt's alloys with Cr or Fe (CrPt₃, FePt, FePt₃ and Fe₃Pt) lay about as far below.", "r²SCAN can give a metal moments that are too large, or that the real one lacks, and can choose the wrong order."], "caution": "Some of these results are doubtful; see the notes after them.", "structure": {"cell": {"a": 2.996, "c": 14.975}, "sites": [["Ti", "1a", 0, 0, 0], ["Ti", "2g", 0, 0, 0.2058], ["Ti", "2g", 0, 0, 0.3998], ["Mn", "2h", 0.5, 0.5, 0.1012], ["Mn", "2h", 0.5, 0.5, 0.3031], ["Co", "1d", 0.5, 0.5, 0.5]], "relaxed_in": "r²SCAN", "before_relaxation": {"source": "a calculated one from the Alexandria database", "space_group": "P4/mmm", "cell": {"a": 2.983, "c": 14.904}, "sites": [["Ti", "1a", 0, 0, 0], ["Ti", "2g", 0, 0, 0.2019], ["Ti", "2g", 0, 0, 0.3986], ["Mn", "2h", 0.5, 0.5, 0.1001], ["Mn", "2h", 0.5, 0.5, 0.3023], ["Co", "1d", 0.5, 0.5, 0.5]]}}, "values": {"formation_energy_eV_per_atom": -0.184, "energy_above_hull_meV_per_atom": 6, "cohesive_energy_eV_per_atom": 4.29, "band_gap_eV": 0.0, "states_at_fermi_level_per_eV_per_atom": 0.72, "unenhanced_sommerfeld_coefficient_mJ_per_K2_per_mol_of_atoms": 1.7, "density_g_per_cm3": 6.4, "volume_Å3_per_atom": 13.44, "magnetic_order": "ferrimagnetic", "kind_of_order_is_decided_in_this_method": false, "net_moment_μB_per_formula_unit": 2.32, "dimensions_of_bonding": 3, "is_polar": false, "nearest_neighbours_Å": {"Ti–Mn": 2.57, "Ti–Co": 2.6}, "neighbours": {"Ti1": "8 Mn at 2.60 Å and 6 Ti (4 at 3.00 and 2 at 3.08 Å)", "Ti2": "8 Mn (4 at 2.57 and 4 at 2.63 Å) and 6 Ti (1 at 2.91, 4 at 3.00 and 1 at 3.08 Å)", "Ti3": "4 Mn at 2.57 Å, 4 Co at 2.60 Å and 6 Ti (1 at 2.91 and 5 at 3.00 Å)", "Mn1": "8 Ti (4 at 2.60 and 4 at 2.63 Å) and 6 Mn (4 at 3.00, 1 at 3.02 and 1 at 3.03 Å)", "Mn2": "8 Ti at 2.57 Å, 1 Co at 2.95 Å and 5 Mn (4 at 3.00 and 1 at 3.02 Å)", "Co": "8 Ti at 2.60 Å, 2 Mn at 2.95 Å and 4 Co at 3.00 Å"}, "lowest_mixture_of_other_formulas": [{"formula": "TiMn", "space_group": "Pm-3m", "share_of_atoms": 0.6, "formation_energy_eV_per_atom": -0.124, "structure_is_by_analogy": true}, {"formula": "Ti2MnCo", "space_group": "P4/mmm", "share_of_atoms": 0.4, "formation_energy_eV_per_atom": -0.291, "structure_is_from": "OQMD"}], "energy_above_that_mixture_meV_per_atom": 6}, "notes_on_the_results": {"notes": ["The relaxed crystal is itself among the listed phases, one from Alexandria.", "The magnetic order is undecided, since the lowest states are too close to rank with confidence."]}, "run_times": {"relaxation_and_ground_state": ["The learned potential PET-OMat, first guess at the structure, which DFT may not use (10 atoms): 13 s on 4 vCPUs (AMD EPYC).", "r²SCAN single point, 2 runs (10 atoms, spin-polarised): 30 s (64 k-points) and 55 s (256 k-points, light settings) on 4 vCPUs (AMD EPYC).", "r²SCAN single point, 8 runs (20 atoms, spin-polarised, light settings): from 38 s (144 k-points) to 4.0 min (128 k-points) on 16 vCPUs (AMD EPYC), summing to 9.7 min.", "r²SCAN relaxation, 3 runs (spin-polarised): from 23 s (10 atoms, 324 k-points, 7 steps) to 75 s (20 atoms, 144 k-points, 6 steps) on 16 vCPUs (AMD EPYC), summing to 2.2 min.", "r²SCAN single point, 26 runs (10 atoms): from 11 s (288 k-points, light settings) to 50 s (676 k-points, spin-polarised) on 4 vCPUs (AMD EPYC), summing to 12 min.", "r²SCAN single point, 10 runs (20 atoms, 144 k-points, spin-polarised, light settings): 30 to 53 s each on 16 vCPUs (AMD EPYC), summing to 6.6 min.", "r²SCAN single point with band energies (10 atoms, 676 k-points, bands at 169 k-points, spin-polarised): 21 s on 16 vCPUs (AMD EPYC).", "Together these used 6.0 vCPU-hours."]}}